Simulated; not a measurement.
{"formula": "MnI2", "space_group": "P-3m1", "property": "effective masses", "method": {"name": "r²SCAN+U+rVV10 without spin–orbit coupling or phonons, as the bare bands' conductivity masses, averaged over each edge's carriers at 300 K", "program": "The DFT code and BoltzTraP2 26.3.1", "known_error": "We have no test on magnets, whose masses depend strongly on the functional and the U."}, "notes": ["A carrier's mass is the harmonic mean over directions.", "The distance to the next band is the least at one k-point, among the states within 0.1 eV of the edge.", "Spin–orbit coupling on its heavy atoms can change the masses markedly.", "Spin–orbit coupling splits a degenerate valence top, and can make the holes' density-of-states mass lighter.", "The moments are held in their order, which a real crystal may have lost at 300 K. Another order, even of nearly the same energy, can halve or double a heavy mass.", "Values are capped at 50 mₑ. A heavier mass is only rough, and the interpolation's noise can make it far too light.", "These masses can depend strongly on the U, and with the same U two codes differed by a quarter in one of our tests. Real carriers in such a crystal may hop as small polarons, which are left out.", "The remaining notes are on the crystal's structure and ground state.", "In our tests on five chlorides and bromides, the gap in r²SCAN with a U was up to 1.5 eV too narrow.", "With spin–orbit coupling a gap in r²SCAN+U+rVV10 is usually too narrow, so it needn't be nearer the real one than the gap without.", "r²SCAN+U+rVV10 can choose the wrong magnetic order, or give one to a crystal that really has none."], "values": {"electron_mass_mₑ": 1.2, "electron_masses_by_direction_mₑ": {"in the ab plane": 0.78, "along c": "over 50"}, "electron_density_of_states_mass_mₑ": 4.0, "effective_density_of_conduction_states_at_300_K_per_cm3": 2e+20, "distance_to_the_next_conduction_band_of_its_spin_eV": 0.49, "hole_mass_mₑ": 1.9, "hole_masses_by_direction_mₑ": {"in the ab plane": 1.3, "along c": "over 50"}, "hole_density_of_states_mass_mₑ": 4.5, "effective_density_of_valence_states_at_300_K_per_cm3": 2.4e+20, "distance_to_the_next_valence_band_of_its_spin_eV": 0.0}, "structure": {"cell": {"a": 4.144, "c": 6.843}, "sites": [["Mn", "1a", 0, 0, 0], ["I", "2d", "1/3", "2/3", 0.2438]], "relaxed_in": "r²SCAN+U+rVV10 (U = 1.7 eV on Mn)", "starting_structure": "a calculated one from the Materials Project"}, "ground_state": {"method": "r²SCAN+U+rVV10", "program": "dft", "energy_above_hull_meV_per_atom": 0, "magnetic_order": "antiferromagnetic"}, "notes_on_the_results": {"notes": ["Electrons: 0.78 mₑ in the ab plane and 62 along c, with a harmonic mean of 1.16. Their density-of-states mass, with all bands and valleys, is 4.01 mₑ. At the edge's own wavevector, the next band of its spin lies 0.53 eV higher. Among the states within 0.1 eV of the edge, that vertical distance falls to about 0.49 eV.", "Holes: 1.30 mₑ in the ab plane and 210 along c, with a harmonic mean of 1.95. Their density-of-states mass, with all bands and valleys, is 4.48 mₑ. Two bands of one spin meet at the edge.", "The magnetic cell is twice as large as the crystal's primitive cell. That folds the bands, so the next band can be the same one, brought from another wavevector."]}, "run_times": {"this_property": ["r²SCAN+U+rVV10 single point with band energies, 5 runs (6 atoms, 225 k-points, spin-polarised): from 9 s (bands at 36 k-points) to 24 s (bands at 320 k-points) on 16 vCPUs (AMD EPYC), summing to 96 s.", "r²SCAN+U+rVV10 single point with band energies (6 atoms, 225 k-points, bands at 24 k-points, spin-polarised): 18 s on 4 vCPUs (AMD EPYC).", "BoltzTraP2, band interpolation and Boltzmann transport (6 atoms, 10 bands, 478 irreducible k-points): 26 s on 4 vCPUs (AMD EPYC).", "Together these used 29 vCPU-minutes."]}}